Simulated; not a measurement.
{"formula": "YNi3Si3", "space_group": "I4/mmm", "property": "plasma frequency and Fermi velocity", "method": {"name": "r²SCAN", "program": "The DFT code and BoltzTraP2 26.3.1", "known_error": "In our tests on 28 metals, its plasma frequencies missed the measured ones by 13% in the median and were mostly too high, most of all in the magnets Fe and FeSn, at 1.7 and 2.6 times the measured."}, "notes": ["BoltzTraP2 interpolated the bands from 684 irreducible k-points. The sums over the Fermi surface are at 300 K, without spin–orbit coupling. The plasma frequency is Drude's, unscreened. All electrons are taken to have one mean free path λ, which isn't calculated. Correlations that make electrons heavier are left out."], "values": {"plasma_frequency_eV": 4.91, "rms_fermi_velocity_1e5_m_per_s": 5.84, "resistivity_times_mean_free_path_1e-16_ohm_m2": 12.4, "lowest_plasma_frequency_eV": 3.26, "highest_plasma_frequency_eV": 5.55, "resistivity_times_mean_free_path_along_best_axis_1e-16_ohm_m2": 9.72, "resistivity_times_mean_free_path_along_worst_axis_1e-16_ohm_m2": 27.6}, "structure": {"cell": {"a": 3.946, "c": 24.386}, "sites": [["Y", "4e", 0, 0, 0.1531], ["Ni", "4e", 0, 0, 0.2983], ["Ni", "8g", 0, 0.5, 0.0529], ["Si", "2a", 0, 0, 0], ["Si", "2b", 0, 0, 0.5], ["Si", "4d", 0, 0.5, 0.25], ["Si", "4e", 0, 0, 0.3918]], "relaxed_in": "r²SCAN", "starting_structure": "a calculated one, made by putting other elements into a structure from the Materials Project or the Crystallography Open Database and relaxing it with the learned potential PET-OMat"}, "ground_state": {"method": "r²SCAN", "program": "dft", "energy_above_hull_meV_per_atom": 3, "magnetic_order": "none"}, "notes_on_the_results": {"notes": ["The plasma frequency is 5.55 eV in the ab plane and 3.26 along c, with a root mean square of 4.91. On their own k-mesh, these sums have 0.37 states per eV and atom at the Fermi level.", "The resistivity times λ is 9.72 × 10⁻¹⁶ Ω m² in the ab plane and 27.6 along c, with a harmonic mean of 12.4.", "The remaining notes are on the crystal's structure and ground state.", "By learned potentials' estimate, a mixture with YNi₆Si₆ (from OQMD, space group P-4b2), which is large and not calculated here, lies about 6 meV per atom below the lowest calculated mixture of competing phases. That is too little for an estimate to count, so the energy above the hull may be too low. The estimate rests on a structure that a learned potential relaxed, and DFT didn't."]}, "run_times": {"this_property": ["r²SCAN single point with band energies (14 atoms, 256 k-points, bands at 51 k-points): 19 s on 4 vCPUs (AMD EPYC).", "r²SCAN single point with band energies, 6 runs (14 atoms, 256 k-points): from 9 s (bands at 119 k-points) to 38 s (bands at 684 k-points) on 16 vCPUs (AMD EPYC), summing to 1.9 min.", "BoltzTraP2, band interpolation and Boltzmann transport, 4 runs (14 atoms, 8 bands): from 6 s (51 irreducible k-points) to 13 s (684 irreducible k-points) on 4 vCPUs (AMD EPYC), summing to 31 s.", "Together these used 33 vCPU-minutes."]}}